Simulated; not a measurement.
{"formula": "Be4B", "space_group": "P4/nmm", "property": "relaxed structure and ground state", "method": {"name": "r²SCAN+D3", "program": "dft", "in_general": "The crystal is relaxed with density functional theory in a plane-wave PAW code, using r²SCAN+D3, with spin. That is r²SCAN, a meta-GGA functional, with the D3(BJ) correction for dispersion forces. DFT starts from a learned potential's guess (PET-MAD or PET-OMat) where that lies near the starting structure, and from the starting structure too where the guess goes far. A few collinear magnetic orders are tried wherever a moment survives, and the relaxation keeps the starting symmetry unless such an order lowers it. All this is at 0 K, for perfectly ordered crystals, without zero-point energy, spin–orbit coupling or a Hubbard U. D3 adds an attraction between pairs of atoms, whose strength goes by their elements and their numbers of neighbours. It is used with Becke–Johnson damping and without its three-body term. D4 has one, but its pair terms differ too, since they depend on charges and have other fitted numbers. In the binding between layers, chains or molecules, that difference outweighed the triples in about half of 38 crystals that we compared. For some elements the pairs' strength can change abruptly with the number of neighbours, which put steps of up to 75 meV per atom in the energies of their measured crystals as we scaled the cells. Such steps turned up with Cr, Mn, Fe, Co, Ni, Ge, Mo, Tc, Ru, Pd, In, Sn, W, Re, Tl and Pb, though seldom with some of them."}, "structure": {"origin_choice": 2, "cell": {"a": 3.324, "c": 6.948}, "sites": [["Be", "2a", 0.75, 0.25, 0], ["Be", "2c", 0.25, 0.25, 0.4811], ["Be", "4f", 0.75, 0.25, 0.3053], ["B", "2c", 0.25, 0.25, 0.1691]], "relaxed_in": "r²SCAN+D3", "starting_structure": "a measured one from the Crystallography Open Database", "before_relaxation": {"space_group": "P4/nmm", "origin_choice": 2, "cell": {"a": 3.369, "c": 7.05}, "sites": [["Be", "2a", 0.75, 0.25, 0], ["Be", "2c", 0.25, 0.25, 0.481], ["Be", "4f", 0.75, 0.25, 0.304], ["B", "2c", 0.25, 0.25, 0.169]]}}, "values": {"volume_Å3_per_atom": 7.68, "density_g_per_cm3": 2.03, "formation_energy_eV_per_atom": -0.012, "band_gap_eV": 0.0, "magnetic_order": "none"}, "measured": ["Measured at an unlisted temperature: a = 3.369 Å and c = 7.050 Å (Becher and Schäfer, Zeitschrift für anorganische und allgemeine Chemie, 1962; COD 1511458). The relaxed volume is 4.1% smaller. In the measured cell, the relaxed fractional coordinates put every atom within 0.01 Å of its measured place."], "notes_on_the_results": {"notes": ["Relaxed Be₄B: space group P4/nmm, 10 atoms in the primitive cell, 7.68 Å³ per atom, 2.03 g/cm³", "Neighbours: Be1 has 4 B at 2.04 Å and 6 Be (2 at 2.12 and 4 at 2.35 Å) [BeB₄ tetrahedron]. Be2 has 12 Be (4 at 2.06, 4 at 2.23 and 4 at 2.36 Å) and 1 B at 2.17 Å. Be3 has 2 B at 1.91 Å and 9 Be at 2.06 to 2.35 Å. B has 9 Be (4 at 1.91, 4 at 2.04 and 1 at 2.17 Å).", "Formation energy: −0.012 eV per atom, from hcp Be (space group P6_3/mmc) and α-rhombohedral B (space group R-3m).", "Magnetism: no moments survive from a start with parallel spins.", "Band gap (r²SCAN+D3): none, so it is a metal. The density of states at the Fermi level, averaged over about 0.1 eV, is 0.09 per eV per atom."]}, "run_times": {"this_calculation": ["r²SCAN+D3 single point, 4 runs (10 atoms): from 5 s (432 k-points, light settings) to 9 s (128 k-points, spin-polarised) on 4 vCPUs (Intel Xeon), summing to 28 s.", "r²SCAN+D3 relaxation (10 atoms, 486 k-points, 9 steps): 13 s on 4 vCPUs (Intel Xeon).", "r²SCAN+D3 relaxation (10 atoms, 1,152 k-points, 7 steps): 12 s on 16 vCPUs (Intel Xeon).", "r²SCAN+D3 single point with band energies (10 atoms, 576 k-points, bands at 270 k-points): 6 s on 16 vCPUs (AMD EPYC).", "s-dftd3, D3 dispersion energies at several volumes (10 atoms): 2 s on 4 vCPUs (AMD EPYC).", "Together these used 7.7 vCPU-minutes."]}}